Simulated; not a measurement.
{"formula": "KHo(CO3)2", "space_group": "C2/c", "property": "electronic permittivity and Born charges", "method": {"name": "HSE06 perturbation theory, with the ions held, on the structure from r²SCAN", "program": "our DFT code", "known_error": "In our tests of HSE06 on 19 crystals without moments, the electronic permittivity was typically 2% from the measured one, and at worst 35% too low, but no tested crystal had 4f in the core."}, "notes": ["The indices and the reflectance, at normal incidence, hold well below the gap and above the vibrations, and the polarisability is by Clausius and Mossotti's relation. A single permittivity is a mean over directions, and the single index and the reflectance follow from the mean electronic permittivity. The principal indices are listed lowest first, and the birefringence is their spread.", "Tensors have x along a and y in the plane of a and b, and a Born tensor is that of the atom at its site's listed position, with a row for each direction of the field. An element's sites are numbered in the structure's order.", "The structure's stability wasn't tested in HSE06.", "The remaining notes are on the crystal's structure and ground state.", "Ho is calculated as trivalent, with its 4f electrons held in the core, so their moment and levels are left out. Its PAW file is pslibrary's, regenerated with an added f projector that was set by agreement with VASP.", "The gap in r²SCAN is usually too narrow, but the 4f levels that are left out, above all Pr's and Tb's, can really lie inside a wide gap, and make the real one narrower still."], "structure": {"cell": {"a": 8.352, "b": 9.504, "c": 6.882, "beta": 110.04}, "sites": [["K", "4e", 0, 0.1221, 0.25], ["Ho", "4e", 0, 0.5928, 0.25], ["C", "8f", 0.2304, 0.3747, 0.2533], ["O", "8f", 0.0835, 0.3824, 0.1033], ["O", "8f", 0.1742, 0.2315, 0.7264], ["O", "8f", 0.2329, 0.0221, 0.6193]], "relaxed_in": "r²SCAN", "starting_structure": "a calculated one from the Materials Project"}, "values": {"electronic_permittivity": 2.6, "refractive_index": 1.61, "principal_refractive_indices": [1.538, 1.643, 1.656], "birefringence": 0.118, "reflectance_below_the_gap": 0.055, "electronic_polarisability_Å3_per_formula_unit": 10.7, "electronic_permittivity_tensor": [[2.55, 0, 0.17], [0, 2.74, 0], [0.17, 0, 2.51]], "born_charges_e": [{"site": "K", "mean": 1.19, "tensor": [[1.22, 0, 0.03], [0, 1.17, 0], [0.08, 0, 1.18]]}, {"site": "Ho", "mean": 4.0, "tensor": [[3.97, 0, 0.13], [0, 4.28, 0], [-0.19, 0, 3.75]]}, {"site": "C", "mean": 2.35, "tensor": [[2.01, -1.29, 0.94], [-1.2, 2.9, 0.45], [1.16, 0.42, 2.14]]}, {"site": "O1", "mean": -1.71, "tensor": [[-1.55, 0.36, -0.69], [0.35, -1.27, 0.06], [-0.63, 0.03, -2.31]]}, {"site": "O2", "mean": -1.74, "tensor": [[-1.84, 1.37, -0.18], [1.3, -2.5, 0.05], [-0.27, 0.17, -0.89]]}, {"site": "O3", "mean": -1.5, "tensor": [[-1.22, 0.4, -0.15], [0.36, -1.86, -0.5], [-0.21, -0.52, -1.41]]}]}, "ground_state": {"method": "r²SCAN", "program": "our DFT code", "energy_above_hull_meV_per_atom": 0, "magnetic_order_without_4f_moments": "none"}, "run_times": {"this_property": ["Our DFT code, HSE06 single point (20 atoms, 12 k-points): 40 s on 16 vCPUs (AMD EPYC).", "Our DFT code, HSE06 DFPT permittivity and Born charges with their ground state (20 atoms, 12 k-points): 2.6 min on 16 vCPUs (AMD EPYC).", "Together these used 52 vCPU-minutes."]}}